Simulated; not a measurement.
{"series": "A molecule breaks one of a surface atom's bonds (the etchant: H₂O; the proton's relay: none; the surface: Ge(111), with one H on each top Ge atom; the site: 1; the bond: to *Ge (a back bond); the atom's bonds to the solid: 1; the added atom: Si)", "what_changes": "the atom's end groups", "about": "These values are gathered from the members' own records, and the series may have further members that aren't given here. A pair of members is compared in the methods that have both. The methods disagree on it if two put it in opposite orders, each by more than any stated margin, and it's otherwise too close to tell if one is within that margin. Signs are counted likewise. A percentage is null where the mean size is within the margin. Agreement between methods doesn't show that they're right.", "quantities": [{"quantity": "the barrier from the lowest earlier minimum on the surface to the saddle, in eV", "methods_and_checks": ["Plane-wave PAW DFT on slabs in VASP 6.6.1, with no zero-point terms. A learned potential proposed the structures, r²SCAN+rVV10 converged them, and any other method is a single point on those. Where 17 saddles from the same search were set against experiments, mostly for small molecules on silicon and metals, r²SCAN+rVV10's energy from the gas was off by 0.38 eV on average (70% of their mean size), and too low in 16. Against seven measured activation energies of eliminations from silanes, halodisilanes and germanes in the gas, r²SCAN+rVV10 with zero-point terms was off by 0.18 eV on average (8%), and missed our mark on the changes between like reactions (0.28 eV off, or about 100% of their mean size). On those molecules ωB97M-V (7%) and CCSD(T) (5%) met our marks. The highest step of one atom's removal didn't predict the measured activation energies of eight whole etches of Si and SiO₂, and missed our mark. Three of those, all by halogens or their atoms, had a stage for which no path to a stable product was found, and the other five were off by 0.8 eV on average (about 80%). These checks, and any counts of repeated searches, are from calculations in our DFT code, another code. The quickest 26 of 28 steps that were searched afresh in both codes had the same sort of outcome, though in one a search found only a part of the path. Their r²SCAN+rVV10 barriers and other energies differed by a mean 0.018 eV (under 2%), and by at most 0.05 eV but for two reaction energies (0.13 and 0.28 eV), whose searches probably found different products. The other 2 weren't compared. RPBE has no dispersion term, so can put a state that dispersion binds, as it does a large adsorbed molecule, far too high. The methods' agreement is therefore also counted without it. A value “on a cluster” is a hybrid's on the slab, corrected to the named method on a cluster that is cut from it, and so isn't independent of that hybrid's."], "members": [{"member": "(OH)₃", "r²SCAN+rVV10": 1.15, "HSE06-D3(BJ)": 1.23, "rev-vdW-DF2": 1.13, "RPBE": 1.18, "ωB97M-V on a cluster": 1.22}, {"member": "Br₃", "r²SCAN+rVV10": 1.65, "HSE06-D3(BJ)": 1.83, "rev-vdW-DF2": 1.57, "RPBE": 1.51, "ωB97M-V on a cluster": 1.86}, {"member": "Cl₃", "r²SCAN+rVV10": 1.58, "HSE06-D3(BJ)": 1.74, "rev-vdW-DF2": 1.51, "RPBE": 1.51, "ωB97M-V on a cluster": 1.77}, {"member": "F₃", "r²SCAN+rVV10": 1.33, "HSE06-D3(BJ)": 1.46, "rev-vdW-DF2": 1.28, "RPBE": 1.34, "ωB97M-V on a cluster": 1.55}, {"member": "H(OH)₂", "r²SCAN+rVV10": 1.08, "CCSD(T) on a cluster": 1.2, "HSE06-D3(BJ)": 1.14, "rev-vdW-DF2": 1.02, "RPBE": 1.1, "ωB97M-V on a cluster": 1.13}, {"member": "HCl₂", "r²SCAN+rVV10": 1.27, "HSE06-D3(BJ)": 1.41, "rev-vdW-DF2": 1.2, "RPBE": 1.23, "ωB97M-V on a cluster": 1.43}, {"member": "HF₂", "r²SCAN+rVV10": 1.1, "CCSD(T) on a cluster": 1.24, "HSE06-D3(BJ)": 1.15, "rev-vdW-DF2": 1.01, "RPBE": 1.01, "ωB97M-V on a cluster": 1.23}, {"member": "H₂(OH)", "r²SCAN+rVV10": 1.16, "CCSD(T) on a cluster": 1.32, "HSE06-D3(BJ)": 1.24, "rev-vdW-DF2": 1.09, "RPBE": 1.22, "ωB97M-V on a cluster": 1.24}, {"member": "H₂Cl", "r²SCAN+rVV10": 1.13, "CCSD(T) on a cluster": 1.33, "HSE06-D3(BJ)": 1.24, "rev-vdW-DF2": 1.05, "RPBE": 1.17, "ωB97M-V on a cluster": 1.26}, {"member": "H₂F", "r²SCAN+rVV10": 1.05, "CCSD(T) on a cluster": 1.17, "HSE06-D3(BJ)": 1.09, "rev-vdW-DF2": 0.97, "RPBE": 0.97, "ωB97M-V on a cluster": 1.16}, {"member": "H₃", "r²SCAN+rVV10": 1.2, "CCSD(T) on a cluster": 1.37, "HSE06-D3(BJ)": 1.26, "rev-vdW-DF2": 1.08, "RPBE": 1.19, "ωB97M-V on a cluster": 1.31}, {"member": "I₃", "r²SCAN+rVV10": 1.68, "HSE06-D3(BJ)": 1.88, "rev-vdW-DF2": 1.58, "RPBE": 1.44, "ωB97M-V on a cluster": 1.9}], "agreement": {"margin": 0.03, "all methods but RPBE and ωB97M-V on a cluster and CCSD(T) on a cluster": {"on_each_member's_sign": {"agree": 12, "disagree": 0}, "on_each_pair's_order": {"agree": 55, "disagree": 1, "too_close_to_tell": 10}}, "all methods": {"on_each_member's_sign": {"agree": 12, "disagree": 0}, "on_each_pair's_order": {"agree": 50, "disagree": 6, "too_close_to_tell": 10}}, "HSE06-D3(BJ) against r²SCAN+rVV10": {"on_each_member's_sign": {"agree": 12, "disagree": 0}, "on_each_pair's_order": {"agree": 56, "disagree": 0, "too_close_to_tell": 10}, "mean_difference": 0.107, "mean_absolute_difference_as_percent_of_the_mean_size": 8.4, "mean_absolute_difference_in_changes_between_members_as_percent_of_their_mean_size": 25.0}, "rev-vdW-DF2 against r²SCAN+rVV10": {"on_each_member's_sign": {"agree": 12, "disagree": 0}, "on_each_pair's_order": {"agree": 55, "disagree": 1, "too_close_to_tell": 10}, "mean_difference": -0.0742, "mean_absolute_difference_as_percent_of_the_mean_size": 5.8, "mean_absolute_difference_in_changes_between_members_as_percent_of_their_mean_size": 11.0}, "RPBE against r²SCAN+rVV10": {"on_each_member's_sign": {"agree": 12, "disagree": 0}, "on_each_pair's_order": {"agree": 53, "disagree": 1, "too_close_to_tell": 12}, "mean_difference": -0.0425, "mean_absolute_difference_as_percent_of_the_mean_size": 5.4, "mean_absolute_difference_in_changes_between_members_as_percent_of_their_mean_size": 38.8}, "ωB97M-V on a cluster against r²SCAN+rVV10": {"on_each_member's_sign": {"agree": 12, "disagree": 0}, "on_each_pair's_order": {"agree": 57, "disagree": 0, "too_close_to_tell": 9}, "mean_difference": 0.14, "mean_absolute_difference_as_percent_of_the_mean_size": 10.9, "mean_absolute_difference_in_changes_between_members_as_percent_of_their_mean_size": 27.8}, "CCSD(T) on a cluster against r²SCAN+rVV10": {"on_each_member's_sign": {"agree": 6, "disagree": 0}, "on_each_pair's_order": {"agree": 11, "disagree": 0, "too_close_to_tell": 4}, "mean_difference": 0.152, "mean_absolute_difference_as_percent_of_the_mean_size": 13.5, "mean_absolute_difference_in_changes_between_members_as_percent_of_their_mean_size": 55.9}}}, {"quantity": "the largest rise on the whole way from the reactants to the products, any desorption included, in eV", "methods_and_checks": ["Plane-wave PAW DFT on slabs in VASP 6.6.1, with no zero-point terms. A learned potential proposed the structures, r²SCAN+rVV10 converged them, and any other method is a single point on those. Where 17 saddles from the same search were set against experiments, mostly for small molecules on silicon and metals, r²SCAN+rVV10's energy from the gas was off by 0.38 eV on average (70% of their mean size), and too low in 16. Against seven measured activation energies of eliminations from silanes, halodisilanes and germanes in the gas, r²SCAN+rVV10 with zero-point terms was off by 0.18 eV on average (8%), and missed our mark on the changes between like reactions (0.28 eV off, or about 100% of their mean size). On those molecules ωB97M-V (7%) and CCSD(T) (5%) met our marks. The highest step of one atom's removal didn't predict the measured activation energies of eight whole etches of Si and SiO₂, and missed our mark. Three of those, all by halogens or their atoms, had a stage for which no path to a stable product was found, and the other five were off by 0.8 eV on average (about 80%). These checks, and any counts of repeated searches, are from calculations in our DFT code, another code. The quickest 26 of 28 steps that were searched afresh in both codes had the same sort of outcome, though in one a search found only a part of the path. Their r²SCAN+rVV10 barriers and other energies differed by a mean 0.018 eV (under 2%), and by at most 0.05 eV but for two reaction energies (0.13 and 0.28 eV), whose searches probably found different products. The other 2 weren't compared. RPBE has no dispersion term, so can put a state that dispersion binds, as it does a large adsorbed molecule, far too high. The methods' agreement is therefore also counted without it. A value “on a cluster” is a hybrid's on the slab, corrected to the named method on a cluster that is cut from it, and so isn't independent of that hybrid's."], "members": [{"member": "(OH)₃", "r²SCAN+rVV10": 1.15, "HSE06-D3(BJ)": 1.23, "rev-vdW-DF2": 1.13, "RPBE": 1.18, "ωB97M-V on a cluster": 1.22}, {"member": "Br₃", "r²SCAN+rVV10": 1.65, "HSE06-D3(BJ)": 1.83, "rev-vdW-DF2": 1.57, "RPBE": 1.58, "ωB97M-V on a cluster": 1.86}, {"member": "Cl₃", "r²SCAN+rVV10": 1.58, "HSE06-D3(BJ)": 1.74, "rev-vdW-DF2": 1.51, "RPBE": 1.58, "ωB97M-V on a cluster": 1.77}, {"member": "F₃", "r²SCAN+rVV10": 1.33, "HSE06-D3(BJ)": 1.46, "rev-vdW-DF2": 1.28, "RPBE": 1.49, "ωB97M-V on a cluster": 1.55}, {"member": "H(OH)₂", "r²SCAN+rVV10": 1.08, "CCSD(T) on a cluster": 1.2, "HSE06-D3(BJ)": 1.14, "rev-vdW-DF2": 1.02, "RPBE": 1.1, "ωB97M-V on a cluster": 1.13}, {"member": "HCl₂", "r²SCAN+rVV10": 1.27, "HSE06-D3(BJ)": 1.41, "rev-vdW-DF2": 1.2, "RPBE": 1.29, "ωB97M-V on a cluster": 1.43}, {"member": "HF₂", "r²SCAN+rVV10": 1.1, "CCSD(T) on a cluster": 1.24, "HSE06-D3(BJ)": 1.15, "rev-vdW-DF2": 1.01, "RPBE": 1.18, "ωB97M-V on a cluster": 1.23}, {"member": "H₂(OH)", "r²SCAN+rVV10": 1.16, "CCSD(T) on a cluster": 1.32, "HSE06-D3(BJ)": 1.24, "rev-vdW-DF2": 1.09, "RPBE": 1.22, "ωB97M-V on a cluster": 1.24}, {"member": "H₂Cl", "r²SCAN+rVV10": 1.13, "CCSD(T) on a cluster": 1.33, "HSE06-D3(BJ)": 1.24, "rev-vdW-DF2": 1.05, "RPBE": 1.2, "ωB97M-V on a cluster": 1.26}, {"member": "H₂F", "r²SCAN+rVV10": 1.05, "CCSD(T) on a cluster": 1.17, "HSE06-D3(BJ)": 1.09, "rev-vdW-DF2": 0.97, "RPBE": 1.08, "ωB97M-V on a cluster": 1.16}, {"member": "H₃", "r²SCAN+rVV10": 1.2, "CCSD(T) on a cluster": 1.37, "HSE06-D3(BJ)": 1.26, "rev-vdW-DF2": 1.08, "RPBE": 1.36, "ωB97M-V on a cluster": 1.31}, {"member": "I₃", "r²SCAN+rVV10": 1.68, "HSE06-D3(BJ)": 1.88, "rev-vdW-DF2": 1.58, "RPBE": 1.53, "ωB97M-V on a cluster": 1.9}], "agreement": {"margin": 0.03, "all methods but RPBE and ωB97M-V on a cluster and CCSD(T) on a cluster": {"on_each_member's_sign": {"agree": 12, "disagree": 0}, "on_each_pair's_order": {"agree": 55, "disagree": 1, "too_close_to_tell": 10}}, "all methods": {"on_each_member's_sign": {"agree": 12, "disagree": 0}, "on_each_pair's_order": {"agree": 50, "disagree": 6, "too_close_to_tell": 10}}, "HSE06-D3(BJ) against r²SCAN+rVV10": {"on_each_member's_sign": {"agree": 12, "disagree": 0}, "on_each_pair's_order": {"agree": 56, "disagree": 0, "too_close_to_tell": 10}, "mean_difference": 0.107, "mean_absolute_difference_as_percent_of_the_mean_size": 8.4, "mean_absolute_difference_in_changes_between_members_as_percent_of_their_mean_size": 25.0}, "rev-vdW-DF2 against r²SCAN+rVV10": {"on_each_member's_sign": {"agree": 12, "disagree": 0}, "on_each_pair's_order": {"agree": 55, "disagree": 1, "too_close_to_tell": 10}, "mean_difference": -0.0742, "mean_absolute_difference_as_percent_of_the_mean_size": 5.8, "mean_absolute_difference_in_changes_between_members_as_percent_of_their_mean_size": 11.0}, "RPBE against r²SCAN+rVV10": {"on_each_member's_sign": {"agree": 12, "disagree": 0}, "on_each_pair's_order": {"agree": 55, "disagree": 2, "too_close_to_tell": 9}, "mean_difference": 0.0342, "mean_absolute_difference_as_percent_of_the_mean_size": 5.5, "mean_absolute_difference_in_changes_between_members_as_percent_of_their_mean_size": 38.1}, "ωB97M-V on a cluster against r²SCAN+rVV10": {"on_each_member's_sign": {"agree": 12, "disagree": 0}, "on_each_pair's_order": {"agree": 57, "disagree": 0, "too_close_to_tell": 9}, "mean_difference": 0.14, "mean_absolute_difference_as_percent_of_the_mean_size": 10.9, "mean_absolute_difference_in_changes_between_members_as_percent_of_their_mean_size": 27.8}, "CCSD(T) on a cluster against r²SCAN+rVV10": {"on_each_member's_sign": {"agree": 6, "disagree": 0}, "on_each_pair's_order": {"agree": 11, "disagree": 0, "too_close_to_tell": 4}, "mean_difference": 0.152, "mean_absolute_difference_as_percent_of_the_mean_size": 13.5, "mean_absolute_difference_in_changes_between_members_as_percent_of_their_mean_size": 55.9}}}, {"quantity": "the saddle's energy from the gas, in eV", "methods_and_checks": ["Plane-wave PAW DFT on slabs in VASP 6.6.1, with no zero-point terms. A learned potential proposed the structures, r²SCAN+rVV10 converged them, and any other method is a single point on those. Where 17 saddles from the same search were set against experiments, mostly for small molecules on silicon and metals, r²SCAN+rVV10's energy from the gas was off by 0.38 eV on average (70% of their mean size), and too low in 16. Against seven measured activation energies of eliminations from silanes, halodisilanes and germanes in the gas, r²SCAN+rVV10 with zero-point terms was off by 0.18 eV on average (8%), and missed our mark on the changes between like reactions (0.28 eV off, or about 100% of their mean size). On those molecules ωB97M-V (7%) and CCSD(T) (5%) met our marks. The highest step of one atom's removal didn't predict the measured activation energies of eight whole etches of Si and SiO₂, and missed our mark. Three of those, all by halogens or their atoms, had a stage for which no path to a stable product was found, and the other five were off by 0.8 eV on average (about 80%). These checks, and any counts of repeated searches, are from calculations in our DFT code, another code. The quickest 26 of 28 steps that were searched afresh in both codes had the same sort of outcome, though in one a search found only a part of the path. Their r²SCAN+rVV10 barriers and other energies differed by a mean 0.018 eV (under 2%), and by at most 0.05 eV but for two reaction energies (0.13 and 0.28 eV), whose searches probably found different products. The other 2 weren't compared. RPBE has no dispersion term, so can put a state that dispersion binds, as it does a large adsorbed molecule, far too high. The methods' agreement is therefore also counted without it. A value “on a cluster” is a hybrid's on the slab, corrected to the named method on a cluster that is cut from it, and so isn't independent of that hybrid's."], "members": [{"member": "(OH)₃", "r²SCAN+rVV10": 0.63, "HSE06-D3(BJ)": 0.75, "rev-vdW-DF2": 0.66, "RPBE": 0.99, "ωB97M-V on a cluster": 0.76}, {"member": "Br₃", "r²SCAN+rVV10": 1.42, "HSE06-D3(BJ)": 1.63, "rev-vdW-DF2": 1.37, "RPBE": 1.58, "ωB97M-V on a cluster": 1.66}, {"member": "Cl₃", "r²SCAN+rVV10": 1.36, "HSE06-D3(BJ)": 1.55, "rev-vdW-DF2": 1.33, "RPBE": 1.58, "ωB97M-V on a cluster": 1.59}, {"member": "F₃", "r²SCAN+rVV10": 1.09, "HSE06-D3(BJ)": 1.29, "rev-vdW-DF2": 1.11, "RPBE": 1.49, "ωB97M-V on a cluster": 1.35}, {"member": "H(OH)₂", "r²SCAN+rVV10": 0.63, "CCSD(T) on a cluster": 0.83, "HSE06-D3(BJ)": 0.74, "rev-vdW-DF2": 0.62, "RPBE": 0.96, "ωB97M-V on a cluster": 0.74}, {"member": "HCl₂", "r²SCAN+rVV10": 1.06, "HSE06-D3(BJ)": 1.22, "rev-vdW-DF2": 1.02, "RPBE": 1.29, "ωB97M-V on a cluster": 1.26}, {"member": "HF₂", "r²SCAN+rVV10": 0.82, "CCSD(T) on a cluster": 1.06, "HSE06-D3(BJ)": 0.94, "rev-vdW-DF2": 0.79, "RPBE": 1.18, "ωB97M-V on a cluster": 0.98}, {"member": "H₂(OH)", "r²SCAN+rVV10": 0.76, "CCSD(T) on a cluster": 0.98, "HSE06-D3(BJ)": 0.87, "rev-vdW-DF2": 0.72, "RPBE": 1.06, "ωB97M-V on a cluster": 0.89}, {"member": "H₂Cl", "r²SCAN+rVV10": 0.94, "CCSD(T) on a cluster": 1.18, "HSE06-D3(BJ)": 1.06, "rev-vdW-DF2": 0.88, "RPBE": 1.2, "ωB97M-V on a cluster": 1.08}, {"member": "H₂F", "r²SCAN+rVV10": 0.74, "CCSD(T) on a cluster": 0.94, "HSE06-D3(BJ)": 0.83, "rev-vdW-DF2": 0.68, "RPBE": 1.08, "ωB97M-V on a cluster": 0.86}, {"member": "H₃", "r²SCAN+rVV10": 1.06, "CCSD(T) on a cluster": 1.27, "HSE06-D3(BJ)": 1.15, "rev-vdW-DF2": 0.95, "RPBE": 1.36, "ωB97M-V on a cluster": 1.18}, {"member": "I₃", "r²SCAN+rVV10": 1.43, "HSE06-D3(BJ)": 1.66, "rev-vdW-DF2": 1.37, "RPBE": 1.53, "ωB97M-V on a cluster": 1.7}], "agreement": {"margin": 0.03, "all methods but RPBE and ωB97M-V on a cluster and CCSD(T) on a cluster": {"on_each_member's_sign": {"agree": 12, "disagree": 0}, "on_each_pair's_order": {"agree": 59, "disagree": 0, "too_close_to_tell": 7}}, "all methods": {"on_each_member's_sign": {"agree": 12, "disagree": 0}, "on_each_pair's_order": {"agree": 56, "disagree": 3, "too_close_to_tell": 7}}, "HSE06-D3(BJ) against r²SCAN+rVV10": {"on_each_member's_sign": {"agree": 12, "disagree": 0}, "on_each_pair's_order": {"agree": 60, "disagree": 0, "too_close_to_tell": 6}, "mean_difference": 0.146, "mean_absolute_difference_as_percent_of_the_mean_size": 14.7, "mean_absolute_difference_in_changes_between_members_as_percent_of_their_mean_size": 16.6}, "rev-vdW-DF2 against r²SCAN+rVV10": {"on_each_member's_sign": {"agree": 12, "disagree": 0}, "on_each_pair's_order": {"agree": 59, "disagree": 0, "too_close_to_tell": 7}, "mean_difference": -0.0367, "mean_absolute_difference_as_percent_of_the_mean_size": 4.5, "mean_absolute_difference_in_changes_between_members_as_percent_of_their_mean_size": 12.4}, "RPBE against r²SCAN+rVV10": {"on_each_member's_sign": {"agree": 12, "disagree": 0}, "on_each_pair's_order": {"agree": 57, "disagree": 1, "too_close_to_tell": 8}, "mean_difference": 0.28, "mean_absolute_difference_as_percent_of_the_mean_size": 28.1, "mean_absolute_difference_in_changes_between_members_as_percent_of_their_mean_size": 30.1}, "ωB97M-V on a cluster against r²SCAN+rVV10": {"on_each_member's_sign": {"agree": 12, "disagree": 0}, "on_each_pair's_order": {"agree": 60, "disagree": 0, "too_close_to_tell": 6}, "mean_difference": 0.176, "mean_absolute_difference_as_percent_of_the_mean_size": 17.7, "mean_absolute_difference_in_changes_between_members_as_percent_of_their_mean_size": 20.2}, "CCSD(T) on a cluster against r²SCAN+rVV10": {"on_each_member's_sign": {"agree": 6, "disagree": 0}, "on_each_pair's_order": {"agree": 14, "disagree": 0, "too_close_to_tell": 1}, "mean_difference": 0.218, "mean_absolute_difference_as_percent_of_the_mean_size": 26.5, "mean_absolute_difference_in_changes_between_members_as_percent_of_their_mean_size": 11.7}}}, {"quantity": "the adsorption energy, in eV", "methods_and_checks": ["Plane-wave PAW DFT on slabs in VASP 6.6.1, with no zero-point terms. A learned potential proposed the structures, r²SCAN+rVV10 converged them, and any other method is a single point on those. Where 17 saddles from the same search were set against experiments, mostly for small molecules on silicon and metals, r²SCAN+rVV10's energy from the gas was off by 0.38 eV on average (70% of their mean size), and too low in 16. Against seven measured activation energies of eliminations from silanes, halodisilanes and germanes in the gas, r²SCAN+rVV10 with zero-point terms was off by 0.18 eV on average (8%), and missed our mark on the changes between like reactions (0.28 eV off, or about 100% of their mean size). On those molecules ωB97M-V (7%) and CCSD(T) (5%) met our marks. The highest step of one atom's removal didn't predict the measured activation energies of eight whole etches of Si and SiO₂, and missed our mark. Three of those, all by halogens or their atoms, had a stage for which no path to a stable product was found, and the other five were off by 0.8 eV on average (about 80%). These checks, and any counts of repeated searches, are from calculations in our DFT code, another code. The quickest 26 of 28 steps that were searched afresh in both codes had the same sort of outcome, though in one a search found only a part of the path. Their r²SCAN+rVV10 barriers and other energies differed by a mean 0.018 eV (under 2%), and by at most 0.05 eV but for two reaction energies (0.13 and 0.28 eV), whose searches probably found different products. The other 2 weren't compared. RPBE has no dispersion term, so can put a state that dispersion binds, as it does a large adsorbed molecule, far too high. The methods' agreement is therefore also counted without it. A value “on a cluster” is a hybrid's on the slab, corrected to the named method on a cluster that is cut from it, and so isn't independent of that hybrid's."], "members": [{"member": "(OH)₃", "r²SCAN+rVV10": -0.52, "HSE06-D3(BJ)": -0.47, "rev-vdW-DF2": -0.47, "RPBE": -0.19, "ωB97M-V on a cluster": -0.46}, {"member": "Br₃", "r²SCAN+rVV10": -0.23, "HSE06-D3(BJ)": -0.21, "rev-vdW-DF2": -0.2, "RPBE": 0.07, "ωB97M-V on a cluster": -0.19}, {"member": "Cl₃", "r²SCAN+rVV10": -0.22, "HSE06-D3(BJ)": -0.19, "rev-vdW-DF2": -0.19, "RPBE": 0.07, "ωB97M-V on a cluster": -0.18}, {"member": "F₃", "r²SCAN+rVV10": -0.24, "HSE06-D3(BJ)": -0.17, "rev-vdW-DF2": -0.17, "RPBE": 0.15, "ωB97M-V on a cluster": -0.19}, {"member": "H(OH)₂", "r²SCAN+rVV10": -0.45, "CCSD(T) on a cluster": -0.37, "HSE06-D3(BJ)": -0.4, "rev-vdW-DF2": -0.4, "RPBE": -0.14, "ωB97M-V on a cluster": -0.39}, {"member": "HCl₂", "r²SCAN+rVV10": -0.2, "HSE06-D3(BJ)": -0.19, "rev-vdW-DF2": -0.19, "RPBE": 0.05, "ωB97M-V on a cluster": -0.17}, {"member": "HF₂", "r²SCAN+rVV10": -0.28, "CCSD(T) on a cluster": -0.19, "HSE06-D3(BJ)": -0.21, "rev-vdW-DF2": -0.23, "RPBE": 0.17, "ωB97M-V on a cluster": -0.25}, {"member": "H₂(OH)", "r²SCAN+rVV10": -0.39, "CCSD(T) on a cluster": -0.33, "HSE06-D3(BJ)": -0.37, "rev-vdW-DF2": -0.37, "RPBE": -0.15, "ωB97M-V on a cluster": -0.35}, {"member": "H₂Cl", "r²SCAN+rVV10": -0.19, "CCSD(T) on a cluster": -0.16, "HSE06-D3(BJ)": -0.18, "rev-vdW-DF2": -0.18, "RPBE": 0.03, "ωB97M-V on a cluster": -0.17}, {"member": "H₂F", "r²SCAN+rVV10": -0.32, "CCSD(T) on a cluster": -0.23, "HSE06-D3(BJ)": -0.26, "rev-vdW-DF2": -0.28, "RPBE": 0.11, "ωB97M-V on a cluster": -0.3}, {"member": "H₃", "r²SCAN+rVV10": -0.14, "CCSD(T) on a cluster": -0.1, "HSE06-D3(BJ)": -0.11, "rev-vdW-DF2": -0.13, "RPBE": 0.16, "ωB97M-V on a cluster": -0.13}, {"member": "I₃", "r²SCAN+rVV10": -0.24, "HSE06-D3(BJ)": -0.22, "rev-vdW-DF2": -0.21, "RPBE": 0.09, "ωB97M-V on a cluster": -0.2}], "agreement": {"margin": 0.03, "all methods but RPBE and ωB97M-V on a cluster and CCSD(T) on a cluster": {"on_each_member's_sign": {"agree": 12, "disagree": 0}, "on_each_pair's_order": {"agree": 45, "disagree": 0, "too_close_to_tell": 21}}, "all methods": {"on_each_member's_sign": {"agree": 3, "disagree": 8, "too_close_to_tell": 1}, "on_each_pair's_order": {"agree": 37, "disagree": 14, "too_close_to_tell": 15}}, "HSE06-D3(BJ) against r²SCAN+rVV10": {"on_each_member's_sign": {"agree": 12, "disagree": 0}, "on_each_pair's_order": {"agree": 46, "disagree": 0, "too_close_to_tell": 20}, "mean_difference": 0.0367, "mean_absolute_difference_as_percent_of_the_mean_size": 12.9, "mean_absolute_difference_in_changes_between_members_as_percent_of_their_mean_size": 20.2}, "rev-vdW-DF2 against r²SCAN+rVV10": {"on_each_member's_sign": {"agree": 12, "disagree": 0}, "on_each_pair's_order": {"agree": 48, "disagree": 0, "too_close_to_tell": 18}, "mean_difference": 0.0333, "mean_absolute_difference_as_percent_of_the_mean_size": 11.7, "mean_absolute_difference_in_changes_between_members_as_percent_of_their_mean_size": 17.4}, "RPBE against r²SCAN+rVV10": {"on_each_member's_sign": {"agree": 3, "disagree": 8, "too_close_to_tell": 1}, "on_each_pair's_order": {"agree": 37, "disagree": 14, "too_close_to_tell": 15}, "mean_difference": 0.32, "mean_absolute_difference_as_percent_of_the_mean_size": 112.3, "mean_absolute_difference_in_changes_between_members_as_percent_of_their_mean_size": 64.9}, "ωB97M-V on a cluster against r²SCAN+rVV10": {"on_each_member's_sign": {"agree": 12, "disagree": 0}, "on_each_pair's_order": {"agree": 51, "disagree": 0, "too_close_to_tell": 15}, "mean_difference": 0.0367, "mean_absolute_difference_as_percent_of_the_mean_size": 12.9, "mean_absolute_difference_in_changes_between_members_as_percent_of_their_mean_size": 14.1}, "CCSD(T) on a cluster against r²SCAN+rVV10": {"on_each_member's_sign": {"agree": 6, "disagree": 0}, "on_each_pair's_order": {"agree": 14, "disagree": 0, "too_close_to_tell": 1}, "mean_difference": 0.065, "mean_absolute_difference_as_percent_of_the_mean_size": 22.0, "mean_absolute_difference_in_changes_between_members_as_percent_of_their_mean_size": 21.5}}}, {"quantity": "the reaction energy, in eV", "methods_and_checks": ["Plane-wave PAW DFT on slabs in VASP 6.6.1, with no zero-point terms. A learned potential proposed the structures, r²SCAN+rVV10 converged them, and any other method is a single point on those. Where 17 saddles from the same search were set against experiments, mostly for small molecules on silicon and metals, r²SCAN+rVV10's energy from the gas was off by 0.38 eV on average (70% of their mean size), and too low in 16. Against seven measured activation energies of eliminations from silanes, halodisilanes and germanes in the gas, r²SCAN+rVV10 with zero-point terms was off by 0.18 eV on average (8%), and missed our mark on the changes between like reactions (0.28 eV off, or about 100% of their mean size). On those molecules ωB97M-V (7%) and CCSD(T) (5%) met our marks. The highest step of one atom's removal didn't predict the measured activation energies of eight whole etches of Si and SiO₂, and missed our mark. Three of those, all by halogens or their atoms, had a stage for which no path to a stable product was found, and the other five were off by 0.8 eV on average (about 80%). These checks, and any counts of repeated searches, are from calculations in our DFT code, another code. The quickest 26 of 28 steps that were searched afresh in both codes had the same sort of outcome, though in one a search found only a part of the path. Their r²SCAN+rVV10 barriers and other energies differed by a mean 0.018 eV (under 2%), and by at most 0.05 eV but for two reaction energies (0.13 and 0.28 eV), whose searches probably found different products. The other 2 weren't compared. RPBE has no dispersion term, so can put a state that dispersion binds, as it does a large adsorbed molecule, far too high. The methods' agreement is therefore also counted without it. A value “on a cluster” is a hybrid's on the slab, corrected to the named method on a cluster that is cut from it, and so isn't independent of that hybrid's."], "members": [{"member": "(OH)₃", "r²SCAN+rVV10": -0.72, "HSE06-D3(BJ)": -0.49, "rev-vdW-DF2": -0.56, "RPBE": -0.9, "ωB97M-V on a cluster": -0.67}, {"member": "Br₃", "r²SCAN+rVV10": -0.38, "HSE06-D3(BJ)": 0.06, "rev-vdW-DF2": -0.17, "RPBE": -0.86, "ωB97M-V on a cluster": -0.2}, {"member": "Cl₃", "r²SCAN+rVV10": -0.49, "HSE06-D3(BJ)": -0.13, "rev-vdW-DF2": -0.3, "RPBE": -0.86, "ωB97M-V on a cluster": -0.36}, {"member": "F₃", "r²SCAN+rVV10": -0.78, "HSE06-D3(BJ)": -0.56, "rev-vdW-DF2": -0.6, "RPBE": -0.78, "ωB97M-V on a cluster": -0.71}, {"member": "H(OH)₂", "r²SCAN+rVV10": -0.76, "CCSD(T) on a cluster": -0.72, "HSE06-D3(BJ)": -0.54, "rev-vdW-DF2": -0.63, "RPBE": -0.92, "ωB97M-V on a cluster": -0.74}, {"member": "HCl₂", "r²SCAN+rVV10": -0.61, "HSE06-D3(BJ)": -0.29, "rev-vdW-DF2": -0.46, "RPBE": -0.87, "ωB97M-V on a cluster": -0.51}, {"member": "HF₂", "r²SCAN+rVV10": -0.9, "CCSD(T) on a cluster": -0.88, "HSE06-D3(BJ)": -0.69, "rev-vdW-DF2": -0.76, "RPBE": -0.93, "ωB97M-V on a cluster": -0.87}, {"member": "H₂(OH)", "r²SCAN+rVV10": -0.66, "CCSD(T) on a cluster": -0.62, "HSE06-D3(BJ)": -0.44, "rev-vdW-DF2": -0.55, "RPBE": -0.77, "ωB97M-V on a cluster": -0.64}, {"member": "H₂Cl", "r²SCAN+rVV10": -0.55, "CCSD(T) on a cluster": -0.46, "HSE06-D3(BJ)": -0.28, "rev-vdW-DF2": -0.43, "RPBE": -0.71, "ωB97M-V on a cluster": -0.49}, {"member": "H₂F", "r²SCAN+rVV10": -0.75, "CCSD(T) on a cluster": -0.71, "HSE06-D3(BJ)": -0.53, "rev-vdW-DF2": -0.62, "RPBE": -0.78, "ωB97M-V on a cluster": -0.72}, {"member": "H₃", "r²SCAN+rVV10": -0.37, "CCSD(T) on a cluster": -0.33, "HSE06-D3(BJ)": -0.15, "rev-vdW-DF2": -0.27, "RPBE": -0.44, "ωB97M-V on a cluster": -0.35}, {"member": "I₃", "r²SCAN+rVV10": -0.31, "HSE06-D3(BJ)": 0.27, "rev-vdW-DF2": -0.08, "RPBE": -0.94, "ωB97M-V on a cluster": -0.02}], "agreement": {"margin": 0.03, "all methods but RPBE and ωB97M-V on a cluster and CCSD(T) on a cluster": {"on_each_member's_sign": {"agree": 10, "disagree": 2}, "on_each_pair's_order": {"agree": 58, "disagree": 0, "too_close_to_tell": 8}}, "all methods": {"on_each_member's_sign": {"agree": 10, "disagree": 2}, "on_each_pair's_order": {"agree": 26, "disagree": 23, "too_close_to_tell": 17}}, "HSE06-D3(BJ) against r²SCAN+rVV10": {"on_each_member's_sign": {"agree": 10, "disagree": 2}, "on_each_pair's_order": {"agree": 59, "disagree": 0, "too_close_to_tell": 7}, "mean_difference": 0.293, "mean_absolute_difference_as_percent_of_the_mean_size": 48.2, "mean_absolute_difference_in_changes_between_members_as_percent_of_their_mean_size": 52.3}, "rev-vdW-DF2 against r²SCAN+rVV10": {"on_each_member's_sign": {"agree": 12, "disagree": 0}, "on_each_pair's_order": {"agree": 58, "disagree": 0, "too_close_to_tell": 8}, "mean_difference": 0.154, "mean_absolute_difference_as_percent_of_the_mean_size": 25.4, "mean_absolute_difference_in_changes_between_members_as_percent_of_their_mean_size": 21.6}, "RPBE against r²SCAN+rVV10": {"on_each_member's_sign": {"agree": 12, "disagree": 0}, "on_each_pair's_order": {"agree": 29, "disagree": 21, "too_close_to_tell": 16}, "mean_difference": -0.207, "mean_absolute_difference_as_percent_of_the_mean_size": 34.1, "mean_absolute_difference_in_changes_between_members_as_percent_of_their_mean_size": 98.8}, "ωB97M-V on a cluster against r²SCAN+rVV10": {"on_each_member's_sign": {"agree": 11, "disagree": 0, "too_close_to_tell": 1}, "on_each_pair's_order": {"agree": 58, "disagree": 0, "too_close_to_tell": 8}, "mean_difference": 0.0833, "mean_absolute_difference_as_percent_of_the_mean_size": 13.7, "mean_absolute_difference_in_changes_between_members_as_percent_of_their_mean_size": 38.5}, "CCSD(T) on a cluster against r²SCAN+rVV10": {"on_each_member's_sign": {"agree": 6, "disagree": 0}, "on_each_pair's_order": {"agree": 14, "disagree": 0, "too_close_to_tell": 1}, "mean_difference": 0.045, "mean_absolute_difference_as_percent_of_the_mean_size": 6.8, "mean_absolute_difference_in_changes_between_members_as_percent_of_their_mean_size": 10.4}}}]}